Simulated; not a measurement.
{"formula": "BaLaMnTe4", "space_group": "P2_1/m", "property": "effective masses", "method": {"name": "r²SCAN+rVV10 without spin–orbit coupling or phonons, as the bare bands' conductivity masses, averaged over each edge's carriers at 300 K", "program": "The DFT code and BoltzTraP2 26.3.1", "known_error": "We have no test on magnets, whose masses depend strongly on the functional."}, "notes": ["A carrier's mass is the harmonic mean over directions.", "The distance to the next band is the least at one k-point, among the states within 0.1 eV of the edge.", "Spin–orbit coupling on its heavy atoms can change the masses markedly.", "The moments are held in their order, which a real crystal may have lost at 300 K. Another order, even of nearly the same energy, can halve or double a heavy mass.", "The remaining notes are on the crystal's structure and ground state.", "The ground state leaves out spin–orbit coupling, which may narrow or close its gap.", "Without a U, the gap in r²SCAN+rVV10 of a compound with moments on an open d shell can be several times too narrow.", "r²SCAN+rVV10 can choose the wrong magnetic order, or give one to a crystal that really has none."], "caution": "Some of these results are doubtful; see the notes after them.", "values": {"electron_mass_mₑ": 0.16, "electron_masses_by_direction_mₑ": {"along b": 0.054, "at 5° from c": 12, "at 5° from the normal to the bc plane": 37}, "electron_density_of_states_mass_mₑ": 2.3, "effective_density_of_conduction_states_at_300_K_per_cm3": 8.7e+19, "distance_to_the_next_conduction_band_of_its_spin_eV": 0.0, "hole_mass_mₑ": 0.13, "hole_masses_by_direction_mₑ": {"along b": 0.045, "at 13° from the normal to the bc plane": 8.9, "at 13° from c": 50}, "hole_density_of_states_mass_mₑ": 2.2, "effective_density_of_valence_states_at_300_K_per_cm3": 8.2e+19, "distance_to_the_next_valence_band_of_its_spin_eV": 0.0}, "structure": {"cell": {"a": 7.85, "b": 6.594, "c": 9.622, "beta": 107.51}, "sites": [["Ba", "2e", 0.2447, 0.25, 0.4378], ["La", "2e", 0.2385, 0.25, 0.9376], ["Mn", "2e", 0.7565, 0.25, 0.8172], ["Te", "2e", 0.9265, 0.25, 0.0993], ["Te", "2e", 0.9298, 0.25, 0.6217], ["Te", "4f", 0.4819, 0.5091, 0.7669]], "relaxed_in": "r²SCAN+rVV10", "starting_structure": "a calculated one from the Alexandria database"}, "ground_state": {"method": "r²SCAN+rVV10", "program": "dft", "energy_above_hull_meV_per_atom": 39, "magnetic_order": "antiferromagnetic"}, "notes_on_the_results": {"notes": ["The real crystal may be a metal, without these band edges.", "The magnetic cell is twice as large as the crystal's primitive cell. That folds the bands, so the next band can be the same one, brought from another wavevector.", "The interpolation failed our checks on a uniform k-mesh of 60 points, so these masses are from one of 175, with any finer points near the band edges.", "The remaining notes are on the crystal's structure and ground state.", "In its magnetic order, a distortion shifts atoms by up to 0.02 Å, which is averaged out in the structure that is given."]}, "run_times": {"this_property": ["r²SCAN+rVV10 single point with band energies, 19 runs (28 atoms, 45 k-points, spin-polarised): from 29 s (bands at 1 k-point) to 6.5 min (bands at 320 k-points) on 16 vCPUs (AMD EPYC), summing to 67 min.", "BoltzTraP2, band interpolation and Boltzmann transport (28 atoms, 8 bands, 774 irreducible k-points): 21 s on 4 vCPUs (AMD EPYC).", "BoltzTraP2, band interpolation and Boltzmann transport (28 atoms, 8 bands, 2,247 irreducible k-points): 2.1 min on 32 vCPUs (AMD EPYC).", "Together these used 19 vCPU-hours."]}}